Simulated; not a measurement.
{"material": "amorphous Si₄O₅N₂", "defect": "H in place of O", "method": "These results are calculated by density functional theory, in the hybrid HSE06 unless a key names another functional. The film is modelled by 6 periodic cells, with no surface, which were chosen from 32 for a low energy, a wide gap and few dangling bonds. First learned NEP potentials quenched them from the melt at about 4 K/ps and a chosen density, with springs against gas molecules, and the learned PET-MAD-S 1.6 annealed those. r²SCAN then aged each by keeping whichever of over 100 local disturbances lowered it, and r²SCAN+rVV10 relaxed it to zero stress. Plain r²SCAN then relaxed its atoms once more. Each site is a random O atom of a cell. The film only relaxes about the defect, and isn't melted or annealed with it, so an impurity that was there during growth may be bonded otherwise. Our plane-wave PAW DFT code relaxed each charge at fixed volume and spin, first in r²SCAN (500 eV) from distorted starts and from the neighbouring charges' structures, and then in HSE06 (450 eV) from the best of those, at the k-point (¼, ¼, ¼), with Γ too for the band edges. Spin–orbit coupling and zero-point motion are left out. Charged cells have Kumagai and Oba's correction, and vertical levels that of Gake et al., both in our own code, with the film's dielectric constants from perturbation theory in r²SCAN, at Γ in one to three of its cells.", "known_error": "In our tests, mostly on vacancies, H and main-group guests in oxides and nitrides, a site's thermodynamic level in HSE06 moved by 0.05 eV in VASP at the same structures (root mean square), by 0.2 in a cell four times as large, and by 0.2 with 60% more starts, which moved a mean of six sites by 0.1. Most hardly moved, and a few by 1 eV or more. Those starts moved HSE06's vertical levels by 0.4 eV, and formation energies in both HSE06 and r²SCAN by 0.2, apart from two sites in Si₃N₄. Where we compared them, HSE06's gaps of such cells lay from about 1.5 eV under measured ones (SiO₂ and AlN) to about 1 over (Nb₂O₅), so whether a level near an edge is in a real film's gap isn't settled.", "check_against_measurements": "We found no measured level of an identified defect in an amorphous nitride. In HSE06, eleven vertical levels in amorphous oxides were 0.9 eV from measured absorption, photoemission and detrapping energies (root mean square), which misses our bar of 0.6, though an absorption also has the attraction that these leave out. The error in a change was 1.2 eV, against 2.1 for predicting none. HSE06's thermodynamic levels in two silicate glasses failed against redox potentials in melts: under 80% of pairs were in order, and changes were worse than predicting none. A melt compensates each charge and these cells don't, and the errors follow the defect's charge, by about 1 eV for each unit.", "warnings": ["Some of these results are doubtful; see the notes after them."], "definitions": "A level is the Fermi level at which two relaxed charges are equal in energy, whatever barrier lies between them. A vertical level keeps the atoms of its first charge, and has no attraction between electron and hole. Each method's edges are its own highest filled and lowest empty levels of the same cell with nothing added. They can be tail states, and they and the film's own traps can lie on the miscoordinated atoms that a fast quench leaves. U is the level at which a charge gains an electron less that at which it loses one. It is given only at sites where every carrier is on or beside the defect, so its mean needn't be the difference of the mean levels. A carrier counts as spread if under about half of it lies in a sphere of 15 atoms' volume. So small a cell can't hold a shallow, hydrogen-like state. A state with no unpaired electron is spin-restricted. Each method has its own state of each charge, which is the lowest that it found, except that one with a spread carrier has to be 0.7 eV lower to count, and one with a carrier trapped elsewhere 0.5 eV. Charges that weren't tried can be lower, as the film itself can trap further carriers. A bond is any contact within 0.45 Å of the covalent radii's sum that no third atom bridges at over 80°. Formation energies have the Fermi level at the method's own valence edge, and exchange atoms with H₂ molecules and O₂ molecules. They leave out what the glass itself gained, where undoing the defect shows a gain. An atom's spin or share is that in its Voronoi cell.", "charges_tried": ["+1", "0", "−1"], "site": "3 of 6", "place_angstrom": [6.25, 4.62, 7.84], "bonds_of_the_O_that_was_there_in_r2scan": "Si at 1.63, Si at 1.63 Å", "the_host_cells_atoms_by_number_of_bonds_in_r2scan": {"N": {"2": 1, "3": 19}, "O": {"2": 49, "3": 1}, "Si": {"4": 40}}, "structure_before_relaxing_made_from_the_r2scan_host": {"lattice_angstrom": [[11.6, 0.267, -0.137], [0.267, 11.379, 0.111], [-0.137, 0.111, 11.269]], "positions_angstrom": {"N1": [10.66, 8.31, 9.76], "N2": [6.32, 10.65, 8.86], "N3": [9.03, 11.58, 1.66], "N4": [0.38, 2.73, 5.43], "N5": [5.75, 4.04, 0.46], "N6": [9.39, 2.13, 3.01], "N7": [0.46, 5.58, 5.05], "N8": [8.71, 9.1, 3.46], "N9": [8.63, 5.84, 7.69], "N10": [0.14, 0.65, 1.58], "N11": [6.67, 2.21, 2.33], "N12": [10.75, 4.31, 6.97], "N13": [6.75, 9.85, 6.01], "N14": [4.08, 11.04, 10.7], "N15": [3.14, 1.03, 8.37], "N16": [11.04, 7.17, 7.24], "N17": [11.23, 8.55, 4.75], "N18": [7.51, 11.49, 4.0], "N19": [1.23, 5.93, 2.29], "N20": [3.11, 2.29, 5.88], "O21": [8.53, 3.52, 9.01], "O22": [10.58, 6.41, 0.52], "O23": [11.06, 1.41, 7.45], "O24": [10.73, 4.4, 2.2], "O25": [3.9, 9.74, 8.29], "O26": [10.17, 6.84, 2.97], "O27": [8.75, 8.47, 7.62], "O28": [2.94, 11.08, 1.73], "O29": [3.9, 3.63, 8.17], "O30": [2.16, 3.85, 3.79], "O31": [10.66, 10.77, 3.22], "O32": [3.96, 5.94, 7.03], "O33": [4.07, 2.56, 1.99], "O34": [8.33, 3.08, 0.31], "O35": [1.47, 10.13, 3.6], "O36": [3.3, 7.2, 0.8], "O37": [1.34, 1.04, 10.48], "O38": [1.55, 10.59, 7.69], "O39": [4.62, 1.1, 4.02], "O40": [4.81, 9.13, 1.45], "O41": [5.85, 6.69, 0.59], "O42": [3.05, 4.59, 0.67], "O43": [1.83, 1.27, 3.64], "O44": [1.87, 7.54, 6.35], "O45": [5.56, 0.97, 6.52], "O46": [10.76, 10.06, 7.71], "O47": [6.25, 8.66, 4.02], "O48": [3.63, 11.07, 6.06], "O49": [3.56, 2.44, 10.71], "O50": [9.65, 4.41, 4.5], "O51": [1.16, 6.38, 10.83], "O52": [8.02, 4.45, 2.36], "O53": [11.61, 11.2, 5.51], "O54": [8.81, 10.16, 10.03], "O55": [7.75, 1.23, 9.98], "O56": [11.31, 10.87, 10.62], "O57": [5.22, 0.18, 1.65], "O58": [1.4, 2.96, 7.97], "O59": [4.95, 8.57, 10.26], "O60": [7.26, 5.57, 10.06], "O61": [10.77, 5.58, 9.39], "O62": [6.6, 7.23, 6.44], "O63": [3.04, 6.22, 4.48], "O64": [4.67, 5.67, 9.63], "O65": [4.3, 8.2, 5.75], "O66": [10.1, 9.19, 1.02], "O67": [8.22, 11.56, 7.68], "O68": [10.29, 2.01, 10.48], "O69": [8.93, 7.15, 5.3], "Si70": [2.94, 1.07, 10.08], "Si71": [4.12, 3.39, 0.61], "Si72": [5.16, 1.51, 2.57], "Si73": [10.22, 0.91, 2.2], "Si74": [3.32, 6.95, 5.93], "Si75": [3.11, 10.95, 7.59], "Si76": [11.1, 5.98, 1.97], "Si77": [7.33, 9.91, 4.32], "Si78": [1.48, 0.11, 2.59], "Si79": [4.7, 5.01, 8.13], "Si80": [7.89, 1.13, 2.8], "Si81": [7.65, 4.85, 8.64], "Si82": [8.73, 2.47, 10.25], "Si83": [4.25, 1.02, 5.56], "Si84": [11.66, 11.25, 7.12], "Si85": [5.82, 5.58, 10.8], "Si86": [10.34, 5.67, 7.84], "Si87": [4.74, 7.85, 0.46], "Si88": [5.88, 8.44, 5.6], "Si89": [10.32, 8.54, 8.07], "Si90": [9.41, 10.02, 2.23], "Si91": [8.19, 7.19, 6.76], "Si92": [10.2, 9.68, 10.7], "Si93": [9.71, 7.88, 4.1], "Si94": [9.41, 3.85, 3.0], "Si95": [1.88, 2.52, 4.67], "Si96": [2.24, 5.98, 0.85], "Si97": [0.07, 2.6, 7.14], "Si98": [2.92, 2.53, 7.57], "Si99": [11.06, 4.46, 5.28], "Si100": [11.49, 0.99, 10.96], "Si101": [11.18, 6.78, 10.39], "Si102": [7.14, 3.5, 1.34], "Si103": [1.76, 5.41, 3.88], "Si104": [6.72, 11.09, 7.17], "Si105": [0.36, 7.08, 5.94], "Si106": [4.88, 10.02, 9.55], "Si107": [7.88, 11.23, 9.26], "Si108": [11.73, 10.12, 4.33], "Si109": [4.36, 10.63, 1.11], "H110": [6.25, 4.62, 7.84]}}, "gap_in_hse06_ev": 5.06, "gap_in_r2scan_ev": 4.09, "levels": [{"charges": "+1/0", "above_valence_edge_in_hse06_ev": 2.0, "below_conduction_edge_in_hse06_ev": 3.07, "above_valence_edge_in_r2scan_ev": 1.29, "notes_on_hse06": ["Here the spin changes on the atoms beside the H, and hardly on the H itself."]}, {"charges": "0/−1", "above_valence_edge_in_hse06_ev": 3.27, "below_conduction_edge_in_hse06_ev": 1.79, "above_valence_edge_in_r2scan_ev": 2.65, "notes_on_hse06": ["Here the spin changes on the atoms beside the H, and hardly on the H itself."]}], "vertical_levels": [{"from_charge": "+1", "to_charge": "0", "above_valence_edge_in_hse06_ev": 3.79, "below_conduction_edge_in_hse06_ev": 1.27}, {"from_charge": "0", "to_charge": "+1", "above_valence_edge_in_hse06_ev": -0.15, "below_conduction_edge_in_hse06_ev": 5.21, "notes_on_hse06": ["Here it lies within the valence band."]}, {"from_charge": "0", "to_charge": "−1", "above_valence_edge_in_hse06_ev": 4.89, "below_conduction_edge_in_hse06_ev": 0.17}], "u_by_charge_in_hse06_ev": {"0": 1.27}, "states_in_hse06": [{"charge": "+1", "unpaired_electrons": 0, "lowest_of_the_charges_tried_at_fermi_levels": "below 2.00 eV", "formation_energy_in_hse06_ev": 4.25, "formation_energy_in_r2scan_ev": 5.02, "correction_included_in_hse06_ev": 0.31, "bonds_of_the_added_H": "Si at 1.65, Si at 1.78 Å", "unpaired_electrons_tried_in_either_method": [0], "starts": {"HSE06": 1, "r²SCAN": 10}, "largest_force_ev_per_angstrom": 0.026, "relaxed_positions_of_atoms_that_moved_over_0.15_angstrom": {"O29": [4.12, 3.56, 8.08], "Si81": [7.79, 4.9, 8.75], "H110": [6.24, 4.79, 7.89]}}, {"charge": "0", "unpaired_electrons": 1, "carriers": "on or beside the defect", "lowest_of_the_charges_tried_at_fermi_levels": "above 2.00 eV and below 3.27 eV", "formation_energy_in_hse06_ev": 6.25, "formation_energy_in_r2scan_ev": 6.31, "bonds_of_the_added_H": "Si at 1.47 Å", "atoms_with_most_spin": [{"atom": "Si79", "spin": 0.6, "from_the_added_atom_angstrom": 2.5, "bonds": "O at 1.62, O at 1.63, O at 1.65 Å"}, {"atom": "H110", "spin": 0.11}], "unpaired_electrons_tried_in_either_method": [1], "starts": {"HSE06": 2, "r²SCAN": 16}, "largest_force_ev_per_angstrom": 0.006, "relaxed_positions_of_atoms_that_moved_over_0.15_angstrom": {"O21": [8.86, 3.55, 9.12], "O32": [3.41, 6.07, 7.18], "O44": [1.73, 7.79, 6.16], "O60": [7.19, 5.46, 9.94], "O68": [10.34, 1.95, 10.61], "Si74": [3.16, 7.06, 5.92], "Si79": [4.49, 5.22, 8.06], "Si81": [7.79, 4.69, 8.63], "H110": [6.71, 4.01, 7.9]}}, {"charge": "−1", "unpaired_electrons": 0, "carriers": "on or beside the defect", "lowest_of_the_charges_tried_at_fermi_levels": "above 3.27 eV", "formation_energy_in_hse06_ev": 9.52, "formation_energy_in_r2scan_ev": 8.96, "correction_included_in_hse06_ev": 0.37, "bonds_of_the_added_H": "Si at 1.49 Å", "other_minima": [{"uncorrected_energy_over_this_in_hse06_ev": 0.2, "unpaired_electrons": 2, "carriers": "some trapped elsewhere in the film"}], "unpaired_electrons_tried_in_either_method": [0, 2], "starts": {"HSE06": 2, "r²SCAN": 20}, "largest_force_ev_per_angstrom": 0.023, "relaxed_positions_of_atoms_that_moved_over_0.15_angstrom": {"N9": [8.52, 5.75, 7.61], "O21": [8.82, 3.65, 9.12], "O29": [4.11, 3.65, 8.05], "O32": [3.81, 6.0, 7.08], "O60": [7.15, 5.3, 9.94], "Si79": [4.89, 5.14, 8.06], "Si81": [7.5, 4.59, 8.44], "H110": [7.09, 3.39, 7.66]}}], "notes_on_the_results": {"warnings": ["HSE06 often shares a hole between two O in silica, as at five of our six sites of Al there, where spin resonance finds it on one."]}}